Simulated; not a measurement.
{"formula": "AgCd2GaSe2S2", "space_group": "Cm", "property": "electronic permittivity and Born charges", "method": {"name": "HSE06 perturbation theory, with the ions held, on the structure from r²SCAN+rVV10", "program": "dft", "known_error": "In our tests of HSE06 on 19 crystals without moments, the electronic permittivity was typically 2% from the measured one, and at worst 35% too low."}, "notes": ["The structure's stability wasn't tested in HSE06.", "The remaining notes are on the crystal's structure and ground state.", "r²SCAN+rVV10 puts Cu's and Ag's filled d levels too high, so such a compound's gap is typically 0.6 to 1.1 eV too narrow, and can close."], "caution": "Some of these results are doubtful; see the notes after them.", "structure": {"cell": {"a": 14.988, "b": 4.046, "c": 7.223, "beta": 115.86}, "sites": [["Ag", "2a", 0, 0, 0], ["Cd", "2a", 0.2117, 0, 0.882], ["Cd", "2a", 0.7344, 0, 0.4397], ["Ga", "2a", 0.4801, 0, 0.4591], ["Se", "2a", 0.3009, 0, 0.2993], ["Se", "2a", 0.8032, 0, 0.8294], ["S", "2a", 0.024, 0, 0.6654], ["S", "2a", 0.5487, 0, 0.2384]], "relaxed_in": "r²SCAN+rVV10", "starting_structure": "a calculated one from the Alexandria database"}, "values": {"electronic_permittivity": null, "refractive_index": null, "principal_refractive_indices": null, "birefringence": null, "reflectance_below_the_gap": null, "electronic_polarisability_Å3_per_formula_unit": null, "electronic_permittivity_tensor": null, "born_charges_e": null}, "ground_state": {"method": "r²SCAN+rVV10", "program": "dft", "energy_above_hull_meV_per_atom": 84, "magnetic_order": "none"}, "notes_on_the_results": {"notes": ["The numbers that follow are only as calculated, and are too unsure to count as results. The response to a field didn't converge with the k-points of our usual mesh, and no finer one was run.", "Electronic permittivity ε∞, with the ions held: 5.82 along b, and from 5.89 to 6.07 in the plane of a and c, with a mean of 5.93. Well below the gap and above the vibrations, the mean gives a refractive index of 2.435, and the birefringence is 0.050.", "Born charges in e, as means over directions, with their range over an element's sites: Ag +1.14, Cd +2.13 to +2.14, Ga +2.70, Se −2.04 to −1.84, S −2.25 to −1.98.", "Where the gap without exact exchange is narrow or closed, as it is here, HSE06's electronic permittivity can be far off.", "The remaining notes are on the crystal's structure and ground state.", "Learned potentials relaxed some other structures of this formula and put them higher, and DFT didn't calculate them, so one may still be lower."]}, "run_times": {"this_property": ["HSE06 single point (8 atoms, 48 k-points): 29 s on 16 vCPUs (AMD EPYC).", "HSE06 DFPT permittivity and Born charges with their ground state (8 atoms, 48 k-points): 15 min on 16 vCPUs (AMD EPYC).", "Together these used 4.1 vCPU-hours."]}}